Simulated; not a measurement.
{"property": "core-level binding energies and their shifts (XPS)", "surface": "hydroxylated monoclinic ZrO₂(-111), with 4.5 bridging OH per nm²", "species": "SiH3(NiPr2) ((diisopropylamino)silane), adsorbed whole. 2 of its H are each bonded to 1 Zr of the surface; its Si is bonded to 2 O of the surface. Within the slab 1 Zr–O bond opened.", "structure_from": "r²SCAN+rVV10 in our DFT code relaxed it, after a search with a learned potential. It's the lowest structure found in which the adsorbate stays whole, and its reactions, which may lead lower, weren't searched for. In that functional it lies at -1.23 eV from the clean slab and the free adsorbate.", "series": ["Core levels after adsorption of the monoaminosilanes on hydroxylated monoclinic ZrO₂(-111), with 4.5 bridging OH per nm², changing the amino group", "Core levels after adsorption of SiH3(NiPr2) on hydroxylated crystalline oxides, changing the oxide", "Core levels after adsorption of SiH3(NiPr2) on monoclinic ZrO₂(-111), changing how the surface is ended"], "slab": "The slab was cut from the bulk crystal, with 3 trilayers, of which the lowest is held. Water was split on it, at places that were sought with the learned potential PET-MAD and ranked in r²SCAN+rVV10. Its back has the same ending, which is held too. Here its cell has 29 H, 78 O, 36 Zr, Si, 6 C and N in all, on 1.33 nm², which makes 0.75 of the added species per nm². Every OH bridges two Zr, whereas half of those on the like face of HfO₂ are terminal, so the two differ in their sites as well as their cation.", "definition": "A binding energy is the energy that takes one electron out of that atom's core shell, with the other electrons relaxed and the nuclei held, as in the main line of an X-ray photoelectron spectrum (XPS). It counts from the clean face's vacuum level, with the substrate's own lines held where they are on the clean face, as spectra are aligned in practice. A measured spectrum counts from the sample's Fermi level, and so lies several eV lower, so it's the distances between the lines here, the substrate's included, that compare with one. A shift is this line less the other, so that a positive one is a higher binding energy. Its initial-state part is the change in the depth of the shell's Kohn–Sham level without a hole, and its final-state part is the rest, which is negative where the hole is better screened. Satellites, multiplets and vibrations are left out.", "method": "Plane-wave PAW DFT in VASP 6.6.1, in r²SCAN, HSE06 and PBEsol, all on that one structure, with a cutoff of 450 eV, real-space projectors, Gaussian smearing of 0.05 eV, the Γ point, and the Coulomb kernel cut off across the vacuum. The PAW files are H, O, Zr_sv, Si_GW, C and N_GW. Each energy is the difference of two self-consistent total energies, with and without the hole (ΔSCF). The hole is spherical and has no spin, and the rest of the core is frozen. The runs have no spin. The electron leaves the slab. Our own classical correction turns the thin slab, with a hole in every cell, into a thick solid with one hole. It treats the hole as a charge in a layered dielectric (after Komsa and Pasquarello, Phys. Rev. Lett. 110, 095505, 2013), whose permittivity is the slab's own answer to a field in r²SCAN. With a hole the bands' fillings are held, with few or no empty bands, so VASP's warnings of too few bands and of their order are expected. The energy is minimised until a step gains under 3 meV, or for at most 16 steps (twice, if those still gain over 30), in PBEsol from the ground state's orbitals, and then in each other functional from the last one's. That aims at the state which grows out of the ground state, though where the hole pulls an empty level down, electrons can drift into it. Charges are Bader's, from critic2, and count the hole's own. They're only a rough guide to a shift, since a hole makes its atom's basin swell, and the border between two atoms of one element moves easily. So a species' gain of Bader electrons overstates what the hole draws from the slab, most of all where its atom is bonded to the surface. A bond here is a distance within about 0.4 Å of the sum of two covalent radii. For H that is 0.3 Å, but one of the species' that bridges to the surface stays bonded until it's about a fifth further off than in the free molecule.", "scale": "The calculation gives only differences, so each functional is made to match one measured line of each element, which no shift depends on: Si 2p3/2 at 107.1 eV in SiH4 gas (our estimate from the 107.3 eV that Ozaki et al., 2016 give for Si 2p, which we take for the doublet's centre); N 1s at 405.52 eV in NH3 gas (as given by Jana and Herbert, 2023); C 1s at 290.84 eV in CH4 gas (as given by Wang and Chong, 2025); O 1s at 539.9 eV in H2O gas (as given by Ozaki et al., 2016); Zr 3d5/2 at 178.8 eV from the Fermi level in zirconium (as given by the X-Ray Data Booklet), with HSE06 made to match r²SCAN on ZrCl4 gas instead. ", "known_errors": "Our lab check was on OH, water and small molecules on oxides, half of them on TiO₂. r²SCAN missed 14 measured shifts between two lines of one element in one sample by 0.30 eV on average, or 11% of their mean size (HSE06 by 0.31 eV and PBEsol by 0.29 eV), and by 1.1 at most, and had the right sign in 14 of the 14 of 0.2 eV or more. It missed 4 distances between lines of unlike elements by 0.34 eV on average, or 0.16% (HSE06 by 0.26 eV and PBEsol by 0.53 eV), and by 0.5 at most. That met our own marks. It had no case like this one, with such a species on this sort of substrate, so these values' errors may be larger. A transition metal's own line in a compound is less sure: r²SCAN missed 6 measured shifts of Ti, Cr, Fe and Co between gases by 0.45 eV on average, or 18% (HSE06 by 0.30 eV). The scale of Zr is set in a metallic crystal, and carries over to other materials less well. On such scales r²SCAN's binding energies of gases were off from measurements by -0.1 to +0.1 eV for Sn, -1.2 to -0.3 eV for Ti, -1.1 to -0.3 eV for Cr, +0.3 to +0.4 eV for Fe and +0.2 to +0.9 eV for Co (at most 0.3%), and no other element was tested. A distance between such a line and another element's has that error too, and shifts between like compounds should be surer. On the molecules by which we chose the PAW files, r²SCAN's shifts differed on average from those of all-electron PySCF, whose whole core relaxes, by 0.18 eV for Si (7%; 6 molecules; 0.11 eV in the final-state part alone), 0.04 eV for N (1%; 8 molecules; 0.02 eV in the final-state part alone), 0.05 eV for C (1%; 10 molecules; 0.03 eV in the final-state part alone), 0.03 eV for O (2%; 8 molecules; 0.05 eV in the final-state part alone) and 0.05 eV for Zr (2%; 4 molecules; 0.05 eV in the final-state part alone). In tests on a few insulators and semiconductors, a line moved by 0.03 eV on average and 0.16 at most with the holes twice as far apart, at the same coverage (21 holes, in PBEsol); by 0.03 eV on average and 0.10 at most with a thicker slab (9 holes, in PBEsol); by 0.01 eV on average and 0.08 at most with a finer k-mesh (15 holes, in PBEsol); by 0.03 eV on average and 0.13 at most with a cutoff of 600 eV and exact projectors (9 holes, in r²SCAN). Between our thin slabs of one compound, the distance of the substrate's own lines from each other varies by up to about 0.4 eV (0.7 in SrTiO₃). No shift of a surface species from a free molecule was checked against measurements, and such a one also has the error of the face's vacuum level. The lines are for this coverage, and include the field of the species in the other cells. In three PBEsol tests outside metals, a quarter of the coverage moved a line by 0.14 to 0.37 eV, or 14 to 27% of the species' change to the vacuum level. A line also depends on its structure: bonds 0.02 Å shorter moved one molecule's Hf 4f by 0.22 eV.", "substrate": {"about": "Its own lines are of a hole on one atom near the clean slab's middle, which is only 5 Å under its outermost atoms, moved by their initial-state shifts to the mean of that element's atoms there.", "binding_energy_eV": {"Zr 3d5/2": {"r²SCAN": 186.1, "HSE06": 186.12, "PBEsol": 185.78}, "O 1s": {"r²SCAN": 534.66, "HSE06": 534.63, "PBEsol": 534.83}}, "standard_deviation_of_those_atoms'_levels_in_r²SCAN_eV": {"Zr": 0.05, "O": 0.22}, "electronic_permittivity_in_the_slab's_middle_in_r²SCAN": 4.9, "change_of_the_vacuum_level_from_the_clean_face's_in_r²SCAN_eV": 0.06}, "lines": [{"line": "Si 2p3/2", "atom": "Si1", "which_is": "Si in SiH3(NiPr2), bonded to 3 H and N, and to 2 O of the surface", "atoms_like_it_with_itself": 1, "bond_lengths_ang": {"H": [1.5, 1.64, 1.74], "N": [1.78], "surface O": [1.81, 1.83]}, "height_over_the_clean_face's_outermost_heavy_atom_ang": 0.8, "binding_energy_eV": {"r²SCAN": 105.49, "HSE06": 105.56, "PBEsol": 105.37}, "shifts": [{"from": "free SiH3(NiPr2)'s Si bonded to 3 H and N", "eV": {"r²SCAN": -0.93, "HSE06": -0.88, "PBEsol": -1.01}, "initial-state_part_in_r²SCAN_eV": 0.66, "final-state_part_in_r²SCAN_eV": -1.59}], "in_r²SCAN": {"bader_charge_without_and_with_the_hole_e": [2.96, 2.53], "species'_gain_of_bader_electrons_with_the_hole": 0.45, "correction_for_the_hole's_images_already_included_eV": 2.6}}, {"line": "N 1s", "atom": "N2", "which_is": "N in SiH3(NiPr2), bonded to 2 C and Si", "atoms_like_it_with_itself": 1, "bond_lengths_ang": {"C": [1.47, 1.48], "Si": [1.78]}, "height_over_the_clean_face's_outermost_heavy_atom_ang": 1.7, "binding_energy_eV": {"r²SCAN": 401.94, "HSE06": 402.0, "PBEsol": 402.12}, "shifts": [{"from": "free SiH3(NiPr2)'s N bonded to 2 C and Si", "eV": {"r²SCAN": -1.69, "HSE06": -1.67, "PBEsol": -1.68}, "initial-state_part_in_r²SCAN_eV": -0.45, "final-state_part_in_r²SCAN_eV": -1.24}], "in_r²SCAN": {"bader_charge_without_and_with_the_hole_e": [-1.49, -1.31], "species'_gain_of_bader_electrons_with_the_hole": 0.19, "correction_for_the_hole's_images_already_included_eV": 2.76}}, {"line": "C 1s", "atom": "C3", "which_is": "C in SiH3(NiPr2), bonded to H, N and 2 C", "atoms_like_it_with_itself": 1, "bond_lengths_ang": {"H": [1.09], "N": [1.48], "C": [1.53, 1.54]}, "height_over_the_clean_face's_outermost_heavy_atom_ang": 2.9, "binding_energy_eV": {"r²SCAN": 289.89, "HSE06": 289.95, "PBEsol": 289.98}, "shifts": [{"from": "free SiH3(NiPr2)'s C bonded to H, N and 2 C", "eV": {"r²SCAN": -1.42, "HSE06": -1.41, "PBEsol": -1.41}, "initial-state_part_in_r²SCAN_eV": -0.41, "final-state_part_in_r²SCAN_eV": -1.01}], "in_r²SCAN": {"bader_charge_without_and_with_the_hole_e": [0.41, -0.7], "species'_gain_of_bader_electrons_with_the_hole": 0.16, "correction_for_the_hole's_images_already_included_eV": 2.92}}, {"line": "C 1s", "atom": "C4", "which_is": "C in SiH3(NiPr2), bonded to H, N and 2 C", "atoms_like_it_with_itself": 1, "bond_lengths_ang": {"H": [1.1], "N": [1.47], "C": [1.54, 1.54]}, "height_over_the_clean_face's_outermost_heavy_atom_ang": 1.6, "binding_energy_eV": {"r²SCAN": 290.03, "HSE06": 290.09, "PBEsol": 290.08}, "shifts": [{"from": "free SiH3(NiPr2)'s C bonded to H, N and 2 C (the one at 291.40 eV in r²SCAN, 1.47, 1.53 and 1.53 Å from its heavy neighbours)", "eV": {"r²SCAN": -1.37, "HSE06": -1.35, "PBEsol": -1.39}, "initial-state_part_in_r²SCAN_eV": -0.13, "final-state_part_in_r²SCAN_eV": -1.24}], "in_r²SCAN": {"bader_charge_without_and_with_the_hole_e": [0.43, -0.69], "species'_gain_of_bader_electrons_with_the_hole": 0.14, "correction_for_the_hole's_images_already_included_eV": 2.75}}, {"line": "C 1s", "atom": "C5", "which_is": "C in SiH3(NiPr2), bonded to 3 H and C", "atoms_like_it_with_itself": 4, "bond_lengths_ang": {"H": [1.09, 1.09, 1.09], "C": [1.53]}, "height_over_the_clean_face's_outermost_heavy_atom_ang": 2.6, "binding_energy_eV": {"r²SCAN": 289.01, "HSE06": 289.03, "PBEsol": 289.04}, "shifts": [{"from": "free SiH3(NiPr2)'s C bonded to 3 H and C", "eV": {"r²SCAN": -1.3, "HSE06": -1.29, "PBEsol": -1.3}, "initial-state_part_in_r²SCAN_eV": -0.26, "final-state_part_in_r²SCAN_eV": -1.04}], "in_r²SCAN": {"bader_charge_without_and_with_the_hole_e": [0.06, -1.08], "species'_gain_of_bader_electrons_with_the_hole": 0.14, "range_of_the_like_atoms'_initial-state_shifts_from_this_one_eV": [-0.17, 0.27], "correction_for_the_hole's_images_already_included_eV": 2.89}}, {"line": "O 1s", "atom": "O6", "which_is": "surface O bonded to 3 Zr, and to Si of the species", "atoms_like_it_with_itself": 1, "bond_lengths_ang": {"Zr": [2.21, 2.32, 2.37], "species Si": [1.81]}, "height_over_the_clean_face's_outermost_heavy_atom_ang": -0.8, "binding_energy_eV": {"r²SCAN": 534.95, "HSE06": 534.96, "PBEsol": 535.11}, "shifts": [{"from": "the substrate's own line", "eV": {"r²SCAN": 0.29, "HSE06": 0.33, "PBEsol": 0.28}, "initial-state_part_in_r²SCAN_eV": 0.08, "final-state_part_in_r²SCAN_eV": 0.21}], "in_r²SCAN": {"bader_charge_without_and_with_the_hole_e": [-1.47, -0.9], "correction_for_the_hole's_images_already_included_eV": 2.44}}, {"line": "Zr 3d5/2", "atom": "Zr7", "which_is": "surface Zr bonded to 2 H and 6 O", "atoms_like_it_with_itself": 1, "bond_lengths_ang": {"H": [1.94, 2.06], "O": [2.04, 2.13, 2.16, 2.23, 2.29, 2.37]}, "height_over_the_clean_face's_outermost_heavy_atom_ang": -1.7, "binding_energy_eV": {"r²SCAN": 185.63, "HSE06": 185.62, "PBEsol": 185.3}, "shifts": [{"from": "the substrate's own line", "eV": {"r²SCAN": -0.47, "HSE06": -0.51, "PBEsol": -0.48}, "initial-state_part_in_r²SCAN_eV": -0.36, "final-state_part_in_r²SCAN_eV": -0.11}], "in_r²SCAN": {"bader_charge_without_and_with_the_hole_e": [2.52, 2.51], "correction_for_the_hole's_images_already_included_eV": 2.4}}, {"line": "O 1s", "atom": "O8", "which_is": "surface O bonded to H and Zr, and to Si of the species", "atoms_like_it_with_itself": 1, "bond_lengths_ang": {"H": [0.96], "Zr": [2.22], "species Si": [1.83]}, "height_over_the_clean_face's_outermost_heavy_atom_ang": 0.9, "binding_energy_eV": {"r²SCAN": 536.78, "HSE06": 536.76, "PBEsol": 536.81}, "shifts": [{"from": "the substrate's own line", "eV": {"r²SCAN": 2.12, "HSE06": 2.13, "PBEsol": 1.98}, "initial-state_part_in_r²SCAN_eV": 0.85, "final-state_part_in_r²SCAN_eV": 1.27}], "in_r²SCAN": {"bader_charge_without_and_with_the_hole_e": [-1.39, null], "correction_for_the_hole's_images_already_included_eV": 2.58}}], "agreement_of_the_functionals": {"shifts_whose_sign_they_agree_on": 8, "shifts_whose_sign_they_disagree_on": 0, "their_mean_span": "0.06 eV, or 5% of the shifts' mean size"}, "clean_face's_top_atoms'_binding_energies_in_r²SCAN_eV": ["O bonded to H and 2 Zr, 0.0 Å deep: 535.68", "O bonded to H and 2 Zr, 0.3 Å deep: 536.22", "Zr bonded to 7 O, 1.2 Å deep: 186.55", "O bonded to 3 Zr, 1.2 Å deep: 534.07", "Zr bonded to 6 O, 1.7 Å deep: 185.88", "O bonded to 4 Zr, 2.6 Å deep: 534.58", "Zr bonded to 7 O, 2.0 Å deep: 186.24", "O bonded to 3 Zr, 1.8 Å deep: 534.34", "O bonded to 3 Zr, 2.8 Å deep: 534.17"], "structure": {"about": "In Å, with z along the outward normal. The atoms with lines are numbered, and the rest of the species and the slab's nearest atoms follow.", "cell_ang": [[11.97, 0.0, 0.0], [-4.981, 11.115, 0.0], [0.0, 0.0, 26.0]], "atoms": ["Si1 0.00 0.00 0.00", "N2 0.73 -1.34 0.91", "C3 0.06 -1.80 2.14", "C4 2.16 -1.67 0.85", "C5 -1.33 -2.35 1.86", "O6 0.77 -0.33 -1.60", "Zr7 -1.39 0.14 -2.46", "O8 1.22 1.36 0.13", "H -0.86 0.56 1.09", "H -1.26 -0.82 -0.64", "H -0.85 1.20 -0.93", "C 2.46 -3.16 1.08", "C 3.05 -0.84 1.79", "C 0.00 -0.78 3.30", "H 2.44 -3.41 2.14", "H 1.73 -3.79 0.57", "H 3.46 -3.40 0.71", "H 2.49 -1.41 -0.17", "H 2.89 -1.13 2.83", "H 2.84 0.23 1.70", "H 4.11 -1.01 1.58", "H 0.65 -2.65 2.51", "H -0.74 -0.01 3.11", "H 0.96 -0.29 3.45", "H -0.27 -1.29 4.22", "H -1.28 -3.12 1.09", "H -1.76 -2.79 2.76", "H -2.00 -1.56 1.52", "H 0.80 2.10 0.58", "H -2.45 -2.34 -0.59", "O -3.32 -0.42 -2.07", "O -0.87 -1.83 -3.10", "H 3.66 0.77 -0.22", "O -2.51 1.97 -2.61", "Zr 1.20 -2.36 -2.36", "H 4.82 -1.70 -0.40", "Zr 1.71 1.74 -2.00", "O -0.04 1.70 -3.31", "O -1.75 0.07 -4.72", "O 3.18 -1.74 -2.54", "O 5.26 -2.47 -0.79", "O 3.47 0.72 -1.16", "O 2.42 -4.11 -1.98", "H -1.52 -5.42 -0.37", "O -3.00 -2.99 -1.06", "O 0.59 3.57 -1.65", "O -0.07 -3.87 -1.70", "Zr -1.21 3.54 -2.74", "H -1.85 4.88 -0.41", "O 2.70 0.87 -3.59", "Zr 4.36 -3.53 -2.50", "Zr -4.50 1.36 -2.46"]}, "run_times": ["the ground state of a slab in VASP, in PBEsol and then r²SCAN and then HSE06, with its answer to a field (151 atoms): 3,782 s on 16 vCPUs (AMD EPYC).", "a core hole of a slab in VASP, in PBEsol and then r²SCAN and then HSE06, 8 runs (151 atoms): 2,164 to 4,423 s each on 16 vCPUs (AMD EPYC, Intel Xeon)."]}